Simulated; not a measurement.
{"material": "monolayer ZrS₃ on NbC(100)", "family": "contacts to monolayer semiconductors", "design": {"channel": "ZrS3", "contact": "NbC", "face": null}, "system": "monolayer ZrS₃ on NbC(100)", "channel": "ZrS₃", "contact": "NbC", "contact_structure": "rock salt", "contact_face": "(100)", "method": "One unstrained sheet on a slab of the contact, relaxed in r²SCAN+rVV10 by our DFT code, with 0.1 eV of Gaussian smearing, from a structure that the learned potential PET-MAD had chosen and relaxed. The free sheet's HSE06 band edges, with spin–orbit shifts from r²SCAN in VASP, are placed by the electrostatic potential at the sheet's innermost atoms. The values are the cells' weighted mean.", "check_against_measurements": {"summary": "Against published spectra of 18 monolayers on clean conductors (such as those of Bruix et al.), hole barriers were 0.20 eV off (root mean square, and 0.64 at worst), and the change from one channel to another 0.13 eV off, while three monolayer transistors' electron barriers (Xing et al. and Liu et al.) were 0.16 to 0.63 eV under the calculated ones. The change from one contact to another is much less sure: in those spectra it was 0.23 eV off, no better than predicting no change (0.20), and in devices, mostly of thicker flakes that were calculated as one sheet, it was 0.34 eV off against 0.42, a gain that rests on one laboratory's series, with only 5 of 14 large calculated changes measured at half their size or more. One more measured contact gave no result, as its relaxation didn't settle. A later comparison, with one spectrum each of MoSSe, WSSe, PtTe₂, phosphorene, arsenene and PbI₂ (such as that of Sakano et al.), was worse: their hole barriers were 0.38 eV off (0.73 for phosphorene), and a change of channel 0.41 eV, against 0.73 for predicting none. Beyond those, only the dichalcogenides of Mo and W, PtSe₂, InSe and GaSe were compared. The other properties, the metallic compounds and most of the other contacts weren't.", "properties": {"electron barrier": {"bar": "missed, with an error of 0.23 eV in a change of contact in spectra, against 0.20 for predicting no change, though it met the bar in devices and, over all the spectra, for a change of channel", "least_change_taken_as_resolved": "0.45 eV"}, "hole barrier": {"bar": "missed, with an error of 0.23 eV in a change of contact in spectra, against 0.20 for predicting no change, though it met the bar in devices and, over all the spectra, for a change of channel", "least_change_taken_as_resolved": "0.45 eV"}}, "failed": {"a barrier's change between two contacts, against spectra": "an error in a change of 0.23 eV, against a bar of 0.40 and 0.20 for predicting no change, though it beat that against devices"}}, "limits": "This is an ideal, clean and static contact to an undoped sheet, unlike a metal that is evaporated straight onto one. The free sheet's edges are moved rigidly, which leaves out the contact's screening of the gap and the mixing of their states. Barriers read from transistors can be far lower. Only pure Fe, Co and Ni have spin, and no charge density wave is looked for, though a contact's free top layer can relax into one. The sheet can shift one thin slab's work function by up to about 0.3 eV.", "caution": "Some of these results are doubtful; see the notes after them.", "definitions": "The electron barrier is the sheet's conduction edge less the Fermi level, and the hole barrier the Fermi level less its valence edge. The spacing is between the two facing planes of atoms. The work of separation parts the two without letting either relax.", "free_sheet": {"structure": "ZrSe₃ type", "lattice_A": [3.635, 5.155], "ionisation_energy_eV": 6.634, "electron_affinity_eV": 4.61}, "values": {"electron_barrier_eV": 0.022, "hole_barrier_eV": 2.002, "work_function_of_slab_underside_eV": 3.723, "vacuum_level_change_on_adding_sheet_eV": 0.968, "rigid_work_of_separation_J_per_m2": 0.685, "spacing_between_outer_planes_A": 3.007}, "cells": [{"contact_thickness": "4 planes", "contact_strains": [0.0396, -0.0181], "area_A2": 112.42, "weight": 0.5, "values": {"electron_barrier_eV": 0.015, "hole_barrier_eV": 2.008, "work_function_of_slab_underside_eV": 3.694, "vacuum_level_change_on_adding_sheet_eV": 0.991, "rigid_work_of_separation_J_per_m2": 0.673, "spacing_between_outer_planes_A": 3.025}, "largest_force_eV_per_A": 0.021, "structure_from_learned_potential": {"cell_A": [[-7.269, 0.0, 0.0], [-3.635, -15.464, 0.0], [0.0, 0.0, 29.748]], "symbols": ["Zr", "Zr", "S", "S", "S", "S", "S", "S", "Zr", "Zr", "S", "S", "S", "S", "S", "S", "Zr", "Zr", "S", "S", "S", "S", "S", "S", "Zr", "Zr", "S", "S", "S", "S", "S", "S", "Zr", "Zr", "S", "S", "S", "S", "S", "S", "Zr", "Zr", "S", "S", "S", "S", "S", "S", "Nb", "Nb", "Nb", "Nb", "Nb", "Nb", "Nb", "Nb", "Nb", "Nb", "Nb", "C", "C", "C", "C", "C", "C", "C", "C", "C", "C", "C", "Nb", "Nb", "Nb", "Nb", "Nb", "Nb", "Nb", "Nb", "Nb", "Nb", "Nb", "C", "C", "C", "C", "C", "C", "C", "C", "C", "C", "C", "Nb", "Nb", "Nb", "Nb", "Nb", "Nb", "Nb", "Nb", "Nb", "Nb", "Nb", "C", "C", "C", "C", "C", "C", "C", "C", "C", "C", "C", "Nb", "Nb", "Nb", "Nb", "Nb", "Nb", "Nb", "Nb", "Nb", "Nb", "Nb", "C", "C", "C", "C", "C", "C", "C", "C", "C", "C", "C"], "positions_A": [[-13.042, -14.776, 21.11], [-11.16, -12.15, 18.336], [-12.846, -13.035, 16.534], [-11.209, -13.742, 22.644], [-13.026, -10.997, 16.857], [-11.216, -10.684, 22.734], [-12.987, -12.207, 20.178], [-11.177, -9.621, 19.3], [-13.026, -9.636, 21.17], [-11.226, -7.043, 18.452], [-13.074, -8.099, 16.917], [-11.222, -8.611, 22.744], [-12.958, -6.039, 16.776], [-11.228, -5.476, 22.744], [-13.05, -7.04, 20.29], [-11.27, -4.465, 19.298], [-9.408, -14.776, 21.069], [-7.526, -12.164, 18.353], [-9.26, -13.293, 16.863], [-7.602, -13.742, 22.642], [-9.349, -11.244, 16.546], [-7.562, -10.688, 22.732], [-9.358, -12.186, 20.18], [-7.599, -9.619, 19.294], [-9.39, -9.632, 21.201], [-7.59, -7.042, 18.443], [-9.496, -8.046, 16.775], [-7.565, -8.615, 22.748], [-9.378, -5.986, 16.924], [-7.616, -5.473, 22.746], [-9.399, -7.047, 20.29], [-7.58, -4.466, 19.291], [-9.423, -4.453, 21.167], [-7.663, -1.924, 18.35], [-9.43, -3.088, 16.837], [-7.619, -3.399, 22.726], [-9.611, -1.045, 16.543], [-7.581, -0.349, 22.642], [-9.463, -1.882, 20.176], [-7.629, 0.694, 19.19], [-5.788, -4.455, 21.199], [-4.026, -1.936, 18.335], [-5.839, -2.835, 16.537], [-3.964, -3.403, 22.729], [-5.926, -0.79, 16.876], [-3.974, -0.349, 22.644], [-5.824, -1.902, 20.178], [-3.917, 0.683, 19.19], [-5.949, -2.829, 13.667], [-2.947, -1.37, 13.65], [0.026, -0.005, 13.606], [-7.602, -7.028, 13.603], [-4.644, -5.634, 13.623], [-1.674, -4.211, 13.625], [-9.254, -11.222, 13.666], [-6.259, -9.842, 13.624], [-3.292, -8.42, 13.623], [-7.961, -14.049, 13.607], [-4.987, -12.682, 13.652], [-5.782, -14.763, 13.78], [-10.096, -13.365, 13.791], [-7.121, -11.953, 13.798], [-3.795, -3.524, 13.804], [-0.809, -2.108, 13.797], [-5.103, -0.695, 13.794], [-5.443, -7.731, 13.784], [-2.489, -6.33, 13.785], [-6.795, -4.927, 13.802], [-4.135, -10.536, 13.806], [-8.404, -9.135, 13.803], [-0.826, -2.109, 11.484], [-5.122, -0.703, 11.484], [-5.782, -14.762, 11.484], [-2.478, -6.326, 11.484], [-6.774, -4.92, 11.484], [-3.8, -3.515, 11.484], [-4.13, -10.544, 11.484], [-8.426, -9.138, 11.484], [-5.452, -7.732, 11.484], [-10.078, -13.356, 11.484], [-7.104, -11.95, 11.484], [-7.93, -14.058, 11.559], [-4.956, -12.653, 11.559], [-9.252, -11.247, 11.559], [-5.948, -2.812, 11.559], [-2.974, -1.406, 11.559], [0.0, 0.0, 11.559], [-7.6, -7.029, 11.559], [-4.626, -5.623, 11.559], [-1.652, -4.218, 11.559], [-6.278, -9.841, 11.559], [-3.304, -8.435, 11.559], [-2.974, -1.406, 9.342], [0.0, 0.0, 9.342], [-7.93, -14.058, 9.342], [-4.626, -5.623, 9.342], [-1.652, -4.218, 9.342], [-5.948, -2.812, 9.342], [-6.278, -9.841, 9.342], [-3.304, -8.435, 9.342], [-7.6, -7.029, 9.342], [-4.956, -12.653, 9.342], [-9.252, -11.247, 9.342], [-10.078, -13.356, 9.248], [-7.104, -11.95, 9.248], [-4.13, -10.544, 9.248], [-0.826, -2.109, 9.248], [-5.122, -0.703, 9.248], [-5.782, -14.762, 9.248], [-2.478, -6.326, 9.248], [-6.774, -4.92, 9.248], [-3.8, -3.515, 9.248], [-8.426, -9.138, 9.248], [-5.452, -7.732, 9.248], [-5.122, -0.703, 7.198], [-5.782, -14.762, 7.198], [-10.078, -13.356, 7.198], [-6.774, -4.92, 7.198], [-3.8, -3.515, 7.198], [-0.826, -2.109, 7.198], [-8.426, -9.138, 7.198], [-5.452, -7.732, 7.198], [-2.478, -6.326, 7.198], [-7.104, -11.95, 7.198], [-4.13, -10.544, 7.198], [-4.956, -12.653, 7.0], [-9.252, -11.247, 7.0], [-6.278, -9.841, 7.0], [-2.974, -1.406, 7.0], [0.0, 0.0, 7.0], [-7.93, -14.058, 7.0], [-4.626, -5.623, 7.0], [-1.652, -4.218, 7.0], [-5.948, -2.812, 7.0], [-3.304, -8.435, 7.0], [-7.6, -7.029, 7.0]]}, "structure_after_dft": {"cell_A": [[-7.269, 0.0, 0.0], [-3.635, -15.464, 0.0], [0.0, 0.0, 29.748]], "symbols": ["Zr", "Zr", "S", "S", "S", "S", "S", "S", "Zr", "Zr", "S", "S", "S", "S", "S", "S", "Zr", "Zr", "S", "S", "S", "S", "S", "S", "Zr", "Zr", "S", "S", "S", "S", "S", "S", "Zr", "Zr", "S", "S", "S", "S", "S", "S", "Zr", "Zr", "S", "S", "S", "S", "S", "S", "Nb", "Nb", "Nb", "Nb", "Nb", "Nb", "Nb", "Nb", "Nb", "Nb", "Nb", "C", "C", "C", "C", "C", "C", "C", "C", "C", "C", "C", "Nb", "Nb", "Nb", "Nb", "Nb", "Nb", "Nb", "Nb", "Nb", "Nb", "Nb", "C", "C", "C", "C", "C", "C", "C", "C", "C", "C", "C", "Nb", "Nb", "Nb", "Nb", "Nb", "Nb", "Nb", "Nb", "Nb", "Nb", "Nb", "C", "C", "C", "C", "C", "C", "C", "C", "C", "C", "C", "Nb", "Nb", "Nb", "Nb", "Nb", "Nb", "Nb", "Nb", "Nb", "Nb", "Nb", "C", "C", "C", "C", "C", "C", "C", "C", "C", "C", "C"], "positions_A": [[-13.041, -14.774, 21.069], [-11.165, -12.164, 18.316], [-12.89, -13.089, 16.57], [-11.208, -13.739, 22.621], [-13.026, -11.034, 16.818], [-11.212, -10.672, 22.679], [-12.994, -12.201, 20.176], [-11.191, -9.617, 19.24], [-13.025, -9.63, 21.106], [-11.224, -7.041, 18.403], [-13.079, -8.091, 16.859], [-11.215, -8.6, 22.688], [-12.946, -6.025, 16.731], [-11.232, -5.483, 22.687], [-13.048, -7.036, 20.252], [-11.256, -4.465, 19.24], [-9.406, -14.774, 21.038], [-7.528, -12.178, 18.326], [-9.283, -13.295, 16.832], [-7.596, -13.738, 22.62], [-9.353, -11.238, 16.556], [-7.563, -10.676, 22.677], [-9.364, -12.186, 20.176], [-7.59, -9.616, 19.233], [-9.389, -9.628, 21.128], [-7.589, -7.041, 18.394], [-9.502, -8.055, 16.732], [-7.566, -8.603, 22.691], [-9.367, -5.99, 16.861], [-7.612, -5.48, 22.69], [-9.399, -7.047, 20.252], [-7.588, -4.466, 19.232], [-9.422, -4.453, 21.106], [-7.65, -1.903, 18.325], [-9.422, -3.045, 16.811], [-7.615, -3.407, 22.677], [-9.56, -0.989, 16.571], [-7.583, -0.345, 22.62], [-9.453, -1.882, 20.176], [-7.616, 0.698, 19.17], [-5.789, -4.455, 21.127], [-4.013, -1.919, 18.316], [-5.829, -2.839, 16.554], [-3.966, -3.411, 22.679], [-5.893, -0.784, 16.838], [-3.97, -0.345, 22.621], [-5.815, -1.897, 20.175], [-3.928, 0.685, 19.17], [-5.941, -2.833, 13.677], [-2.964, -1.375, 13.658], [0.02, -0.013, 13.632], [-7.6, -7.029, 13.621], [-4.638, -5.636, 13.652], [-1.666, -4.211, 13.651], [-9.258, -11.226, 13.677], [-6.264, -9.847, 13.65], [-3.291, -8.424, 13.651], [-7.95, -14.046, 13.633], [-4.966, -12.684, 13.658], [-5.782, -14.762, 13.734], [-10.088, -13.361, 13.757], [-7.113, -11.953, 13.754], [-3.798, -3.52, 13.766], [-0.817, -2.105, 13.753], [-5.111, -0.698, 13.758], [-5.446, -7.73, 13.747], [-2.484, -6.329, 13.748], [-6.788, -4.921, 13.759], [-4.131, -10.539, 13.767], [-8.411, -9.138, 13.758], [-0.826, -2.109, 11.49], [-5.122, -0.703, 11.49], [-5.782, -14.762, 11.49], [-2.478, -6.326, 11.49], [-6.774, -4.92, 11.49], [-3.8, -3.515, 11.49], [-4.13, -10.544, 11.49], [-8.426, -9.138, 11.49], [-5.452, -7.732, 11.49], [-10.078, -13.356, 11.49], [-7.104, -11.95, 11.49], [-7.93, -14.058, 11.595], [-4.956, -12.653, 11.595], [-9.252, -11.247, 11.595], [-5.948, -2.812, 11.595], [-2.974, -1.406, 11.595], [0.0, 0.0, 11.595], [-7.6, -7.029, 11.595], [-4.626, -5.623, 11.595], [-1.652, -4.218, 11.595], [-6.278, -9.841, 11.595], [-3.304, -8.435, 11.595], [-2.974, -1.406, 9.379], [0.0, 0.0, 9.379], [-7.93, -14.058, 9.379], [-4.626, -5.623, 9.379], [-1.652, -4.218, 9.379], [-5.948, -2.812, 9.379], [-6.278, -9.841, 9.379], [-3.304, -8.435, 9.379], [-7.6, -7.029, 9.379], [-4.956, -12.653, 9.379], [-9.252, -11.247, 9.379], [-10.078, -13.356, 9.251], [-7.104, -11.95, 9.251], [-4.13, -10.544, 9.251], [-0.826, -2.109, 9.251], [-5.122, -0.703, 9.251], [-5.782, -14.762, 9.251], [-2.478, -6.326, 9.251], [-6.774, -4.92, 9.251], [-3.8, -3.515, 9.251], [-8.426, -9.138, 9.251], [-5.452, -7.732, 9.251], [-5.122, -0.703, 7.22], [-5.782, -14.762, 7.22], [-10.078, -13.356, 7.22], [-6.774, -4.92, 7.22], [-3.8, -3.515, 7.22], [-0.826, -2.109, 7.22], [-8.426, -9.138, 7.22], [-5.452, -7.732, 7.22], [-2.478, -6.326, 7.22], [-7.104, -11.95, 7.22], [-4.13, -10.544, 7.22], [-4.956, -12.653, 7.063], [-9.252, -11.247, 7.063], [-6.278, -9.841, 7.063], [-2.974, -1.406, 7.063], [0.0, 0.0, 7.063], [-7.93, -14.058, 7.063], [-4.626, -5.623, 7.063], [-1.652, -4.218, 7.063], [-5.948, -2.812, 7.063], [-3.304, -8.435, 7.063], [-7.6, -7.029, 7.063]]}}, {"contact_thickness": "5 planes", "contact_strains": [0.0396, -0.0181], "area_A2": 112.42, "weight": 0.5, "values": {"electron_barrier_eV": 0.029, "hole_barrier_eV": 1.995, "work_function_of_slab_underside_eV": 3.752, "vacuum_level_change_on_adding_sheet_eV": 0.944, "rigid_work_of_separation_J_per_m2": 0.696, "spacing_between_outer_planes_A": 2.989}, "largest_force_eV_per_A": 0.039, "structure_from_learned_potential": {"cell_A": [[-7.269, 0.0, 0.0], [-3.635, -15.464, 0.0], [0.0, 0.0, 31.989]], "symbols": ["Zr", "Zr", "S", "S", "S", "S", "S", "S", "Zr", "Zr", "S", "S", "S", "S", "S", "S", "Zr", "Zr", "S", "S", "S", "S", "S", "S", "Zr", "Zr", "S", "S", "S", "S", "S", "S", "Zr", "Zr", "S", "S", "S", "S", "S", "S", "Zr", "Zr", "S", "S", "S", "S", "S", "S", "Nb", "Nb", "Nb", "Nb", "Nb", "Nb", "Nb", "Nb", "Nb", "Nb", "Nb", "C", "C", "C", "C", "C", "C", "C", "C", "C", "C", "C", "Nb", "Nb", "Nb", "Nb", "Nb", "Nb", "Nb", "Nb", "Nb", "Nb", "Nb", "C", "C", "C", "C", "C", "C", "C", "C", "C", "C", "C", "Nb", "Nb", "Nb", "Nb", "Nb", "Nb", "Nb", "Nb", "Nb", "Nb", "Nb", "C", "C", "C", "C", "C", "C", "C", "C", "C", "C", "C", "Nb", "Nb", "Nb", "Nb", "Nb", "Nb", "Nb", "Nb", "Nb", "Nb", "Nb", "C", "C", "C", "C", "C", "C", "C", "C", "C", "C", "C", "Nb", "Nb", "Nb", "Nb", "Nb", "Nb", "Nb", "Nb", "Nb", "Nb", "Nb", "C", "C", "C", "C", "C", "C", "C", "C", "C", "C", "C"], "positions_A": [[-13.047, -14.776, 23.35], [-11.164, -12.149, 20.577], [-12.846, -13.03, 18.77], [-11.213, -13.743, 24.884], [-13.031, -10.993, 19.099], [-11.219, -10.685, 24.974], [-12.991, -12.207, 22.419], [-11.18, -9.62, 21.541], [-13.03, -9.635, 23.411], [-11.23, -7.042, 20.693], [-13.077, -8.099, 19.158], [-11.225, -8.611, 24.985], [-12.96, -6.039, 19.016], [-11.232, -5.476, 24.984], [-13.054, -7.04, 22.531], [-11.275, -4.465, 21.538], [-9.412, -14.776, 23.308], [-7.53, -12.163, 20.594], [-9.264, -13.293, 19.105], [-7.606, -13.742, 24.882], [-9.353, -11.244, 18.785], [-7.566, -10.688, 24.972], [-9.361, -12.186, 22.421], [-7.602, -9.619, 21.534], [-9.394, -9.631, 23.443], [-7.593, -7.042, 20.684], [-9.501, -8.046, 19.014], [-7.568, -8.615, 24.989], [-9.383, -5.987, 19.164], [-7.62, -5.472, 24.986], [-9.402, -7.047, 22.53], [-7.583, -4.466, 21.53], [-9.427, -4.452, 23.408], [-7.667, -1.924, 20.59], [-9.433, -3.092, 19.08], [-7.624, -3.399, 24.966], [-9.618, -1.05, 18.776], [-7.585, -0.35, 24.881], [-9.467, -1.881, 22.415], [-7.634, 0.695, 21.428], [-5.792, -4.455, 23.44], [-4.031, -1.937, 20.575], [-5.842, -2.834, 18.776], [-3.968, -3.402, 24.969], [-5.93, -0.789, 19.116], [-3.978, -0.349, 24.882], [-5.828, -1.902, 22.417], [-3.921, 0.684, 21.428], [-5.949, -2.83, 15.917], [-2.948, -1.37, 15.901], [0.025, -0.005, 15.854], [-7.602, -7.029, 15.85], [-4.645, -5.635, 15.872], [-1.674, -4.212, 15.873], [-9.254, -11.222, 15.917], [-6.26, -9.842, 15.872], [-3.292, -8.42, 15.872], [-7.961, -14.05, 15.855], [-4.986, -12.684, 15.901], [-5.783, -14.763, 16.028], [-10.097, -13.366, 16.038], [-7.122, -11.953, 16.046], [-3.796, -3.524, 16.052], [-0.809, -2.109, 16.046], [-5.103, -0.695, 16.042], [-5.443, -7.731, 16.032], [-2.49, -6.33, 16.033], [-6.796, -4.928, 16.051], [-4.135, -10.537, 16.055], [-8.404, -9.135, 16.052], [-0.826, -2.109, 13.749], [-5.122, -0.703, 13.749], [-5.782, -14.762, 13.749], [-2.478, -6.326, 13.749], [-6.774, -4.92, 13.749], [-3.8, -3.515, 13.749], [-4.13, -10.544, 13.749], [-8.426, -9.138, 13.749], [-5.452, -7.732, 13.749], [-10.078, -13.356, 13.749], [-7.104, -11.95, 13.749], [-7.93, -14.058, 13.793], [-4.956, -12.653, 13.793], [-9.252, -11.247, 13.793], [-5.948, -2.812, 13.793], [-2.974, -1.406, 13.793], [0.0, 0.0, 13.793], [-7.6, -7.029, 13.793], [-4.626, -5.623, 13.793], [-1.652, -4.218, 13.793], [-6.278, -9.841, 13.793], [-3.304, -8.435, 13.793], [-2.974, -1.406, 11.528], [0.0, 0.0, 11.528], [-7.93, -14.058, 11.528], [-4.626, -5.623, 11.528], [-1.652, -4.218, 11.528], [-5.948, -2.812, 11.528], [-6.278, -9.841, 11.528], [-3.304, -8.435, 11.528], [-7.6, -7.029, 11.528], [-4.956, -12.653, 11.528], [-9.252, -11.247, 11.528], [-10.078, -13.356, 11.529], [-7.104, -11.95, 11.529], [-4.13, -10.544, 11.529], [-0.826, -2.109, 11.529], [-5.122, -0.703, 11.529], [-5.782, -14.762, 11.529], [-2.478, -6.326, 11.529], [-6.774, -4.92, 11.529], [-3.8, -3.515, 11.529], [-8.426, -9.138, 11.529], [-5.452, -7.732, 11.529], [-5.122, -0.703, 9.326], [-5.782, -14.762, 9.326], [-10.078, -13.356, 9.326], [-6.774, -4.92, 9.326], [-3.8, -3.515, 9.326], [-0.826, -2.109, 9.326], [-8.426, -9.138, 9.326], [-5.452, -7.732, 9.326], [-2.478, -6.326, 9.326], [-7.104, -11.95, 9.326], [-4.13, -10.544, 9.326], [-4.956, -12.653, 9.263], [-9.252, -11.247, 9.263], [-6.278, -9.841, 9.263], [-2.974, -1.406, 9.263], [0.0, 0.0, 9.263], [-7.93, -14.058, 9.263], [-4.626, -5.623, 9.263], [-1.652, -4.218, 9.263], [-5.948, -2.812, 9.263], [-3.304, -8.435, 9.263], [-7.6, -7.029, 9.263], [0.0, 0.0, 7.202], [-7.93, -14.058, 7.202], [-4.956, -12.653, 7.202], [-1.652, -4.218, 7.202], [-5.948, -2.812, 7.202], [-2.974, -1.406, 7.202], [-3.304, -8.435, 7.202], [-7.6, -7.029, 7.202], [-4.626, -5.623, 7.202], [-9.252, -11.247, 7.202], [-6.278, -9.841, 7.202], [-7.104, -11.95, 7.0], [-4.13, -10.544, 7.0], [-8.426, -9.138, 7.0], [-5.122, -0.703, 7.0], [-5.782, -14.762, 7.0], [-10.078, -13.356, 7.0], [-6.774, -4.92, 7.0], [-3.8, -3.515, 7.0], [-0.826, -2.109, 7.0], [-5.452, -7.732, 7.0], [-2.478, -6.326, 7.0]]}, "structure_after_dft": {"cell_A": [[-7.269, 0.0, 0.0], [-3.635, -15.464, 0.0], [0.0, 0.0, 31.989]], "symbols": ["Zr", "Zr", "S", "S", "S", "S", "S", "S", "Zr", "Zr", "S", "S", "S", "S", "S", "S", "Zr", "Zr", "S", "S", "S", "S", "S", "S", "Zr", "Zr", "S", "S", "S", "S", "S", "S", "Zr", "Zr", "S", "S", "S", "S", "S", "S", "Zr", "Zr", "S", "S", "S", "S", "S", "S", "Nb", "Nb", "Nb", "Nb", "Nb", "Nb", "Nb", "Nb", "Nb", "Nb", "Nb", "C", "C", "C", "C", "C", "C", "C", "C", "C", "C", "C", "Nb", "Nb", "Nb", "Nb", "Nb", "Nb", "Nb", "Nb", "Nb", "Nb", "Nb", "C", "C", "C", "C", "C", "C", "C", "C", "C", "C", "C", "Nb", "Nb", "Nb", "Nb", "Nb", "Nb", "Nb", "Nb", "Nb", "Nb", "Nb", "C", "C", "C", "C", "C", "C", "C", "C", "C", "C", "C", "Nb", "Nb", "Nb", "Nb", "Nb", "Nb", "Nb", "Nb", "Nb", "Nb", "Nb", "C", "C", "C", "C", "C", "C", "C", "C", "C", "C", "C", "Nb", "Nb", "Nb", "Nb", "Nb", "Nb", "Nb", "Nb", "Nb", "Nb", "Nb", "C", "C", "C", "C", "C", "C", "C", "C", "C", "C", "C"], "positions_A": [[-13.044, -14.774, 23.297], [-11.164, -12.16, 20.542], [-12.878, -13.071, 18.783], [-11.21, -13.739, 24.847], [-13.028, -11.02, 19.059], [-11.215, -10.674, 24.909], [-12.995, -12.201, 22.404], [-11.192, -9.616, 21.471], [-13.027, -9.63, 23.334], [-11.227, -7.04, 20.632], [-13.088, -8.086, 19.093], [-11.218, -8.602, 24.918], [-12.937, -6.02, 18.959], [-11.235, -5.482, 24.917], [-13.052, -7.034, 22.483], [-11.261, -4.466, 21.47], [-9.409, -14.774, 23.261], [-7.527, -12.178, 20.552], [-9.282, -13.3, 19.07], [-7.6, -13.739, 24.846], [-9.35, -11.245, 18.778], [-7.564, -10.677, 24.906], [-9.363, -12.184, 22.403], [-7.593, -9.615, 21.463], [-9.391, -9.629, 23.358], [-7.592, -7.041, 20.624], [-9.519, -8.058, 18.958], [-7.567, -8.605, 24.921], [-9.365, -5.993, 19.096], [-7.617, -5.479, 24.92], [-9.402, -7.049, 22.484], [-7.592, -4.466, 21.462], [-9.426, -4.452, 23.334], [-7.657, -1.902, 20.55], [-9.426, -3.058, 19.052], [-7.62, -3.406, 24.906], [-9.576, -1.005, 18.785], [-7.584, -0.345, 24.846], [-9.459, -1.882, 22.403], [-7.622, 0.699, 21.396], [-5.793, -4.454, 23.358], [-4.02, -1.922, 20.542], [-5.837, -2.83, 18.775], [-3.969, -3.41, 24.909], [-5.9, -0.777, 19.076], [-3.975, -0.346, 24.846], [-5.822, -1.899, 22.403], [-3.928, 0.684, 21.396], [-5.939, -2.842, 15.941], [-2.966, -1.365, 15.922], [0.026, -0.022, 15.892], [-7.6, -7.029, 15.881], [-4.638, -5.638, 15.914], [-1.669, -4.205, 15.912], [-9.26, -11.217, 15.941], [-6.262, -9.852, 15.912], [-3.292, -8.422, 15.914], [-7.957, -14.037, 15.893], [-4.964, -12.693, 15.922], [-5.782, -14.762, 16.002], [-10.09, -13.361, 16.026], [-7.116, -11.957, 16.017], [-3.797, -3.52, 16.036], [-0.814, -2.102, 16.016], [-5.109, -0.697, 16.027], [-5.444, -7.727, 16.014], [-2.487, -6.332, 16.015], [-6.795, -4.921, 16.028], [-4.133, -10.539, 16.037], [-8.404, -9.137, 16.027], [-0.826, -2.109, 13.787], [-5.122, -0.703, 13.787], [-5.782, -14.762, 13.787], [-2.478, -6.326, 13.787], [-6.774, -4.92, 13.787], [-3.8, -3.515, 13.787], [-4.13, -10.544, 13.787], [-8.426, -9.138, 13.787], [-5.452, -7.732, 13.787], [-10.078, -13.356, 13.787], [-7.104, -11.95, 13.787], [-7.93, -14.058, 13.799], [-4.956, -12.653, 13.799], [-9.252, -11.247, 13.799], [-5.948, -2.812, 13.799], [-2.974, -1.406, 13.799], [0.0, 0.0, 13.799], [-7.6, -7.029, 13.799], [-4.626, -5.623, 13.799], [-1.652, -4.218, 13.799], [-6.278, -9.841, 13.799], [-3.304, -8.435, 13.799], [-2.974, -1.406, 11.556], [0.0, 0.0, 11.556], [-7.93, -14.058, 11.556], [-4.626, -5.623, 11.556], [-1.652, -4.218, 11.556], [-5.948, -2.812, 11.556], [-6.278, -9.841, 11.556], [-3.304, -8.435, 11.556], [-7.6, -7.029, 11.556], [-4.956, -12.653, 11.556], [-9.252, -11.247, 11.556], [-10.078, -13.356, 11.558], [-7.104, -11.95, 11.558], [-4.13, -10.544, 11.558], [-0.826, -2.109, 11.558], [-5.122, -0.703, 11.558], [-5.782, -14.762, 11.558], [-2.478, -6.326, 11.558], [-6.774, -4.92, 11.558], [-3.8, -3.515, 11.558], [-8.426, -9.138, 11.558], [-5.452, -7.732, 11.558], [-5.122, -0.703, 9.342], [-5.782, -14.762, 9.342], [-10.078, -13.356, 9.342], [-6.774, -4.92, 9.342], [-3.8, -3.515, 9.342], [-0.826, -2.109, 9.342], [-8.426, -9.138, 9.342], [-5.452, -7.732, 9.342], [-2.478, -6.326, 9.342], [-7.104, -11.95, 9.342], [-4.13, -10.544, 9.342], [-4.956, -12.653, 9.311], [-9.252, -11.247, 9.311], [-6.278, -9.841, 9.311], [-2.974, -1.406, 9.311], [0.0, 0.0, 9.311], [-7.93, -14.058, 9.311], [-4.626, -5.623, 9.311], [-1.652, -4.218, 9.311], [-5.948, -2.812, 9.311], [-3.304, -8.435, 9.311], [-7.6, -7.029, 9.311], [0.0, 0.0, 7.228], [-7.93, -14.058, 7.228], [-4.956, -12.653, 7.228], [-1.652, -4.218, 7.228], [-5.948, -2.812, 7.228], [-2.974, -1.406, 7.228], [-3.304, -8.435, 7.228], [-7.6, -7.029, 7.228], [-4.626, -5.623, 7.228], [-9.252, -11.247, 7.228], [-6.278, -9.841, 7.228], [-7.104, -11.95, 7.065], [-4.13, -10.544, 7.065], [-8.426, -9.138, 7.065], [-5.122, -0.703, 7.065], [-5.782, -14.762, 7.065], [-10.078, -13.356, 7.065], [-6.774, -4.92, 7.065], [-3.8, -3.515, 7.065], [-0.826, -2.109, 7.065], [-5.452, -7.732, 7.065], [-2.478, -6.326, 7.065]]}}], "notes_on_the_results": {"notes": ["in the slab's own method the sheet's conduction edge lies at −0.19 eV from the Fermi level, so with 0.1 eV of smearing electrons enter that band and hold the Fermi level there; the electron barrier uses HSE06's edge with its spin–orbit shift, which lies at +0.21 eV from that one", "some of the sheet's atoms lie about a bond's length from the contact's, so mixed states may lie in its gap"]}, "run_times": ["starting structure from the learned potential PET-MAD, 2 runs (136 to 158 atoms): 91 to 111 s each on 16 vCPUs (AMD EPYC).", "r²SCAN+rVV10 relaxation in our DFT code, 2 runs (136 to 158 atoms): 269 to 351 s each on 60 vCPUs (AMD EPYC).", "r²SCAN+rVV10 single point in our DFT code, 2 runs (136 to 158 atoms): 215 to 222 s each on 60 vCPUs (AMD EPYC, Intel Xeon).", "r²SCAN+rVV10 single points on the whole and its two parts in our DFT code, 2 runs (136 to 158 atoms): 230 to 331 s each on 60 vCPUs (Intel Xeon)."]}